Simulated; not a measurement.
{"formula": "Pb2YSbO6", "space_group": "Fm-3m", "property": "Mössbauer parameters", "of": {"nucleus": "121Sb"}, "method": {"name": "r²SCAN", "program": "dft", "known_error": "In our tests its isomer shifts missed 16 measured ones by 0.5 mm/s on average, and its quadrupole couplings missed 83 measured ones of various elements, three of them Sb's, by 10% in the median."}, "notes": ["The parameters are for atoms at rest. Velocities are for the γ ray of 37.13 keV.", "The isomer shift is against InSb, from the density at the nucleus by a straight line that is fitted to the measured shifts of 16 sites. In our tests that line put InSb itself at +0.47 mm/s, and not at zero. How well it ranks similar crystals hasn't been tested.", "The values leave out spin–orbit coupling.", "The remaining notes are on the crystal's structure and ground state.", "The gap in r²SCAN is typically 20 to 30% too narrow, by our tests.", "With spin–orbit coupling a gap in r²SCAN is usually too narrow, so it needn't be nearer the real one than the gap without."], "values": {"sites": {"Sb": {"isomer_shift_mm_per_s": 8.75, "quadrupole_coupling_mm_per_s": 0}}}, "structure": {"cell": {"a": 8.333}, "sites": [["Pb", "8c", 0.25, 0.25, 0.25], ["Y", "4a", 0, 0, 0], ["Sb", "4b", 0.5, 0.5, 0.5], ["O", "24e", 0.2637, 0, 0]], "relaxed_in": "r²SCAN", "starting_structure": "a calculated one from the Materials Cloud three-dimensional crystals database, as copied in the data set Massive Atomic Diversity"}, "ground_state": {"method": "r²SCAN", "program": "dft", "energy_above_hull_meV_per_atom": 66, "magnetic_order": "none"}, "notes_on_the_results": {"notes": ["By Löwdin's projections, Sb's valence shell holds 0.96 s and 1.81 p electrons. These counts move charge from anions to cations, so they compare only between sites with like neighbours, and to about 0.03 electron. In a few test crystals an s electron was worth about −19 mm/s of shift, and a p electron +1.", "The remaining notes are on the crystal's structure and ground state.", "Another structure of this formula, a measured one (COD 4338415) in space group C2/c, lies 54 meV per atom below the crystal."]}, "run_times": {"this_property": ["r²SCAN single point with electric field gradients (10 atoms, 7×7×7 k-mesh): 6 s on 4 vCPUs (AMD EPYC).", "r²SCAN single point (10 atoms, 7×7×7 k-mesh): 6 s on 4 vCPUs (AMD EPYC).", "Together these used 48 vCPU-seconds."]}}